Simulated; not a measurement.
{"formula": "C6H14N8O10S", "space_group": "C2/c", "property": "Bader charges", "method": {"name": "r²SCAN+rVV10, with Bader's analysis of the density", "program": "our DFT code", "known_error": "In our tests on over 100 crystals, our DFT code's and VASP's mean charges of an element differed by 0.01 e in the median, and by about 0.3 e at most, in perchlorates, where our DFT code's match a calculation with all the electrons."}, "notes": ["Sites are numbered by element in the order of the structure's list, and are given only where an element's atoms differ by 0.05 e or more.", "A Bader charge is not an oxidation state: in a salt it's usually smaller, and in an alloy it also counts how the atoms share the space.", "Our own script averages the atoms' charges, and gives any maximum of the density on a bond between two like atoms of a non-metal or metalloid to those atoms.", "The remaining notes are on the crystal's structure and ground state.", "In a crystal of molecules, the gap in r²SCAN+rVV10 was typically 35 to 45% narrower than by G₀W₀ in our tests."], "values": {"mean_charges_e": {"C": 1.56, "H": 0.59, "O": -1.31, "N": -1.08, "S": 4.07}, "charges_of_unlike_sites_e": {"C1": 1.75, "C2": 1.14, "C3": 1.8, "H1": 0.52, "H2": 0.52, "H3": 0.59, "H4": 0.58, "H5": 0.68, "H6": 0.63, "H7": 0.64, "O1": -1.42, "O2": -1.41, "O3": -1.24, "O4": -1.24, "O5": -1.25, "N1": -1.34, "N2": -1.35, "N3": -0.87, "N4": -0.75}, "mean_basin_volumes_Å3": {"C": 5.0, "H": 1.9, "O": 16.5, "N": 13.9, "S": 3.5}}, "structure": {"cell": {"a": 18.433, "b": 5.848, "c": 13.315, "beta": 109.28}, "sites": [["C", "8f", 0.096, 0.0425, 0.0318], ["C", "8f", 0.1461, 0.2342, 0.4681], ["C", "8f", 0.171, 0.3678, 0.3913], ["H", "8f", 0.0439, 0.3409, 0.9768], ["H", "8f", 0.0539, 0.2843, 0.1102], ["H", "8f", 0.0955, 0.0599, 0.8702], ["H", "8f", 0.1131, 0.1415, 0.6767], ["H", "8f", 0.2236, 0.3433, 0.8805], ["H", "8f", 0.219, 0.4524, 0.1325], ["H", "8f", 0.2206, 0.2955, 0.2259], ["O", "8f", 0.0122, 0.4929, 0.8461], ["O", "8f", 0.0685, 0.203, 0.7654], ["O", "8f", 0.1586, 0.2958, 0.301], ["O", "8f", 0.2063, 0.4448, 0.9329], ["O", "8f", 0.2493, 0.3308, 0.1778], ["N", "8f", 0.0594, 0.2314, 0.0403], ["N", "8f", 0.1107, 0.0277, 0.444], ["N", "8f", 0.1244, 0.12, 0.6059], ["N", "8f", 0.1551, 0.2951, 0.5658], ["S", "4e", 0, 0.6469, 0.25]], "relaxed_in": "r²SCAN+rVV10", "starting_structure": "a measured one from the Crystallography Open Database"}, "ground_state": {"method": "r²SCAN+rVV10", "program": "our DFT code", "energy_above_hull_meV_per_atom": 111, "magnetic_order": "none"}, "run_times": {"this_property": ["Our DFT code, r²SCAN+rVV10 single point with Bader charges (78 atoms, 81 k-points): 64 s on 16 vCPUs (Intel Xeon)."]}}